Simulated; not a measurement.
{"fragment": "SiCl4", "formula": "SiCl4", "covered_by": "(EtCp)*, 5 in the cell, or 3.4 a nm²", "abbreviations": {"EtCp": "ethylcyclopentadienyl, C7H9"}, "face": "CoSi₂(111)", "about": "Part of a network of reactions for the thermal atomic layer deposition of CoSi2 on itself. The slab was cut from the crystal at rev-vdW-DF2's lattice (a = 5.349 Å), and is 10.7 Å thick, with its lowest 50% of atoms held and Si outermost. In rev-vdW-DF2 it had the lowest surface energy of 18 endings of 9 low-index faces that aren't polar, each in its smallest cell, at chemical potentials midway between those of the film's equilibria with its two neighbouring solids. In rev-vdW-DF2's tests of this slab with Cl, CO and an adatom, a finer k-mesh than the energies' moved an energy of adsorption by up to 0.02 eV (1.6%), a wider cell (where the site was the same) by 0.01 eV (1.2%), and more held layers by 0.09 eV (7.5%), where the percentages are of those energies' mean size.", "method": "Plane-wave PAW DFT in our DFT code. rev-vdW-DF2 made the structures and vibrations, from starts that learned potentials proposed, and r²SCAN+rVV10, optB88-vdW and RPBE are single points on those structures. optB88-vdW is close kin to rev-vdW-DF2, so their agreement shows little. RPBE has no dispersion, so it binds large fragments too weakly, to the slab and to each other. A star marks what is adsorbed. Energies are electronic, with no zero-point energy unless they say so. PET-MAD ran with D3 dispersion. The slab is Co48Si96, with its lowest 72 atoms held, in a cell of 1.49 nm² by 32.5 Å, with a dipole correction. Its k-mesh is 2×2 shifted for structures and 3×3 shifted for energies, which are extrapolated from a Gaussian smearing of 0.2 eV. Each energy had a search for lower electronic states. rev-vdW-DF2's also tested for a magnet, and the other methods have spin only where it found one. In a bond or a structure the slab's atoms are marked (s) and the layer's (l), and z is from the slab's highest atom under the layer alone. Atoms count as bonded within 1.22 times the sum of their covalent radii plus 0.1 Å, and hollows of different stacking aren't told apart. Wavenumbers are with the slab held still, so by the reduced mass the stretch of a bond to one of its atoms is too low, by up to about half where that atom is much the lighter. The layer is held still too, so the stretch of a heavy atom's bond to one of its light atoms can be several times too low. The layer's copies are spectators, and whatever the equation names is added to them. Every structure has that same count, which stay whole on the slab but are arranged anew, and its energy is taken against the layer alone, as its own search arranged it, which needn't be the lowest way. What is added can squeeze the spectators into the rest of a small cell, which can cost more than on a wide face at this coverage. Only a metal atom that is added, bare or in a complex, may bond to spectators, and not if one of its ligands is their like. Any other bond to one counts as another species, and so as another step. Whether such a layer would form, or last at a process's temperature, isn't tested here.", "the_layer_alone_in_rev-vdW-DF2": {"copies_by_their_bonds": {"C to 1 Co and 1 Si (×2); C to 1 Si": 1, "C to 1 Co and 1 Si; C to 1 Si (×2)": 1, "C to 1 Co; C to 1 Co and 1 Si; C to 1 Si": 1, "C to 1 Co; C to 1 Si (×2)": 1, "C to 1 Si": 1}}, "known_errors": ["Against 9 binding energies of H, O and small molecules on Ru, Rh and Ir, derived from measurements, the mean absolute error was 0.33 eV (29% of the mean size) in rev-vdW-DF2, 0.49 (43%) in r²SCAN+rVV10, 0.33 (29%) in optB88-vdW and 0.29 (25%) in RPBE. In rev-vdW-DF2, all of them were too strong. RPBE's error is mostly that of NH₃ and two alkanes, which it binds too weakly or not at all. In rev-vdW-DF2, 7 differences between them of over 0.2 eV (0.61 on average) were 25% off, and 100% had the right sign. So rev-vdW-DF2 missed our pass mark (0.2 eV and 25%, with differences under 50% off and 85% right in sign). Trends between faces are barely tested. No measured case had a halogen, a precursor or a large ligand, or was on Mo or a compound.", "That check is of clean faces. Among spectators only two values were checked, water's binding among O on Ru and CO's barrier to burning among O on Rh (with 0.44 of a layer, against the measured 0.5), and the mean absolute error was 0.18 eV (20% of the mean size) in rev-vdW-DF2, 0.33 (37%) in r²SCAN+rVV10, 0.18 (21%) in optB88-vdW and 0.27 (30%) in RPBE. These are too few for a pass.", "A lower arrangement may exist. A fragment that is no step's reactant has seldom had such a start.", "Of 161 random states and tops on covered faces, a search twice as long from another seed found one lower by over 0.1 eV for 29 (18%), by 1.12 eV at most, and only a higher one for 25. It found one for 1 of the 2 that had none.", "In 14 random cases with no spin in the narrower cells, VASP's r²SCAN+rVV10 gave the saddles' heights over their two ends within 0.008 eV of this program's on average (1.0% of their mean size), and 0.04 eV at worst."], "search": "The learned potential PET-MAD relaxed 56 starts, and then 32 changes to the lowest. The starts brought the free molecule down onto the layer or into a hole in it, or took its poses from the clean face, so a lower form may lie behind a barrier. Some were set aside, as two spectators came within bonding distance (4 starts); a spectator rose out of contact with the slab (3 starts). Another learned potential relaxed the lowest again. DFT relaxed 4 of the proposed structures.", "reaction": "SiCl4(g) → SiCl4*", "its_energy_eV": {"covered": {"rev-vdW-DF2": -0.37, "r²SCAN+rVV10": -0.39, "optB88-vdW": -0.54, "RPBE": 0.25, "range": "0.79 eV, 204% of their mean size (0.17 eV without RPBE)", "signs": "differ, but only by RPBE's"}, "clean": {"rev-vdW-DF2": -0.4, "r²SCAN+rVV10": -0.42, "optB88-vdW": -0.51, "RPBE": 0.22}}, "rise_from_the_clean_face_eV": {"rev-vdW-DF2": 0.03, "r²SCAN+rVV10": 0.03, "optB88-vdW": -0.03, "RPBE": 0.02, "range": "0.06 eV, of values near zero (0.06 eV without RPBE)", "signs": "too near zero to tell"}, "in_rev-vdW-DF2": {"bonded": "it lies clear of the slab", "bonded_on_the_clean_face": "no bond to the slab", "bonds_to_the_slab_Å": "none, and the nearest contact is 5.75 Å", "own_bonds_Å": {"Cl1–Si2": 2.04, "Si2–Cl3": 2.04, "Si2–Cl4": 2.04, "Si2–Cl5": 2.04}, "bader_charge_e": -0.0, "bader_charges_e": {"Cl1": -0.72, "Si2": 2.86, "Cl3": -0.72, "Cl4": -0.72, "Cl5": -0.71}, "work_function_eV": {"the_layer_alone": 3.71, "with_it": 3.74}, "wavenumbers_cm-1": "8 12 28 32 36 43 138 143 205 208 209 395 582 587 588", "to_the_nearest_spectators_Å": ["Cl5–H(l) 2.84", "Cl5–H(l) 2.93", "Cl4–H(l) 3.01"], "structure_Å": "Cl1 0.00 0.00 7.97; Si2 -1.63 -0.12 6.76; Cl3 -3.32 -0.29 7.88; Cl4 -1.46 -1.76 5.56; Cl5 -1.74 1.57 5.62; H(l) -3.72 -0.02 4.33; H(l) 0.41 1.85 3.67; H(l) -2.34 -4.13 3.92"}, "notes": ["Some of the clean face's values are from a cell of another width."], "run_times": ["a search for a fragment's layers with the learned potential PET-MAD (272 atoms): 11,290 s on 16 vCPUs (AMD EPYC).", "anneals by molecular dynamics, and relaxations with a learned potential, and not DFT (224 atoms): 123 s on one shared H100.", "relaxations with a learned potential, and not DFT, 2 runs (224 to 229 atoms): 2 to 3 s each on one shared H100.", "rev-vdW-DF2 relaxation of a slab in our DFT code, 8 runs (224 to 229 atoms): 333 to 1,010 s each on 16 vCPUs (AMD EPYC, Intel Xeon).", "rev-vdW-DF2 single point on a slab in our DFT code, with a search for lower electronic states, 2 runs (224 to 229 atoms): 457 to 541 s each on 32 vCPUs (AMD EPYC, Intel Xeon).", "a search for a fragment's poses with the learned potential PET-MAD (149 atoms): 877 s on 16 vCPUs (Intel Xeon).", "a search for a fragment's poses among spectators with the learned potential PET-MAD (229 atoms): 1,536 s on 16 vCPUs (Intel Xeon).", "r²SCAN+rVV10 single point on a slab in our DFT code, with a search for lower electronic states, 2 runs (224 to 229 atoms): 284 to 291 s each on 32 vCPUs (AMD EPYC, Intel Xeon).", "optB88-vdW single point on a slab in our DFT code, with a search for lower electronic states, 2 runs (224 to 229 atoms): 76 to 86 s each on 32 vCPUs (AMD EPYC).", "RPBE single point on a slab in our DFT code, with a search for lower electronic states, 2 runs (224 to 229 atoms): 72 to 89 s each on 32 vCPUs (Intel Xeon).", "rev-vdW-DF2 single point on a slab in our DFT code, with a search for lower electronic states (224 atoms): 81 s on 16 vCPUs (Intel Xeon).", "rev-vdW-DF2 force constants of an adsorbate by finite differences in our DFT code (229 atoms): 1,544 s on 16 vCPUs (AMD EPYC)."]}